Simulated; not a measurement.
{"formula": "Ti6PdSn", "space_group": "Pm-3", "property": "magnetic moments under pressure", "method": {"name": "r²SCAN, from cells of slightly less and more volume with the shape and atoms relaxed, at 0 K", "program": "dft", "known_error": "In our tests of r²SCAN on three strongly magnetic metals, the net moment's fall with pressure was within 12% of the measured one in two of them, but three times too small in YFe₂, and in 29 crystals whose d ln m/d ln V was 1 or more, another meta-GGA found no magnetic order in half, and typically differed by a factor of two in the rest."}, "notes": ["The values leave out spin–orbit coupling."], "caution": "The crystal's structure or ground state is in some doubt; see the notes after the results.", "structure": {"cell": {"a": 5.132}, "sites": [["Ti", "6f", 0.2412, 0, 0.5], ["Pd", "1a", 0, 0, 0], ["Sn", "1b", 0.5, 0.5, 0.5]], "relaxed_in": "r²SCAN", "starting_structure": "a calculated one from the Open Quantum Materials Database"}, "values": {"log_moment_slope_with_log_volume": 7.44, "hydrostatic_bulk_modulus_GPa": 130}, "ground_state": {"method": "r²SCAN", "program": "dft", "energy_above_hull_meV_per_atom": 21, "magnetic_order": "ferromagnetic", "kind_of_order_is_decided_in_this_method": false}, "notes_on_the_results": {"notes": ["With 2% less and more volume (steps of 0.02 in ln V), and the shape and atoms relaxed, in the same magnetic order, the pressure changes by +2.71 and −2.50 GPa, which is a bulk modulus of 130 GPa.", "The integral of the spin density's size, which is 0.07 μB per atom, changes by −17.24% when squeezed and by +12.51% when stretched, so d ln m/d ln V is 7.44. The net moment changes by −0.083 and +0.058 μB per formula unit.", "The remaining notes are on the crystal's structure and ground state.", "The magnetic order is undecided, since the lowest states are too close to rank with confidence. DFT often gives a metal weak moments that the real one lacks, so this one's may not be real."]}, "run_times": {"this_property": ["r²SCAN relaxation in a fixed cell, 3 runs (8 atoms, 686 k-points, spin-polarised, 3 steps): 11 to 13 s each on 16 vCPUs (AMD EPYC), summing to 37 s."]}}